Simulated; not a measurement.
{"formula": "Cd8Te7Se", "space_group": "F-43m", "property": "lattice thermal conductivity", "of": {"temperature_K": 600}, "method": {"name": "the phonons' Boltzmann equation with three-phonon, four-phonon and isotope scattering, and wave-like tunnelling between branches, on forces from r²SCAN+rVV10", "program": "The DFT code, phono3py 4.13 and FourPhonon 1.3, with our own scripts for the force constants", "known_error": "In our tests near 300 K, some in PBEsol, crystals that were too anharmonic for this method or had imaginary modes came out at 0.3 to 4 times the measured value."}, "notes": ["The conductivity is the ordered model's. Scattering by disorder is left out, so the disordered alloy's may be several times lower, above all where it mixes unlike masses.", "Wavevectors q are in the reciprocal axes of the conventional cell.", "The values leave out spin–orbit coupling.", "The remaining notes are on the crystal's structure and ground state.", "Without spin–orbit coupling, a narrow gap in r²SCAN+rVV10 of a compound of Sb, Te, Hg or Tl can be too wide as well as too narrow.", "With spin–orbit coupling a gap in r²SCAN+rVV10 is usually too narrow, so it needn't be nearer the real one than the gap without."], "caution": "Some of these results are doubtful; see the notes after them.", "structure": {"cell": {"a": 12.931}, "sites": [["Cd", "16e", 0.1254, 0.1254, 0.1254], ["Cd", "16e", 0.6201, 0.6201, 0.6201], ["Te", "4a", 0, 0, 0], ["Te", "24g", 0.5011, 0.25, 0.25], ["Se", "4b", 0.5, 0.5, 0.5]], "relaxed_in": "r²SCAN+rVV10", "starting_structure": "an ordered model of a disordered alloy, made by putting other elements into a structure from the Materials Project or the Crystallography Open Database and relaxing it with the learned potential PET-OMat"}, "values": {"conductivity_W_per_m_K": null}, "ground_state": {"method": "r²SCAN+rVV10", "program": "dft", "energy_above_hull_meV_per_atom": 7, "magnetic_order": "none"}, "notes_on_the_results": {"notes": ["The conductivity isn't settled, since in displacements as large as thermal motion's at 600 K the cubic forces are 33.6% of the harmonic ones, and we trust force constants of the lattice at rest only up to 30%. Its phonons' widths are on average 7.4% of their frequencies. The fitted force constants give no imaginary phonon.", "The solution itself came to 1.52 W/(m K), as a mean over directions. That and the figures below may be far off, and count as no values. In our tests, crystals that were too anharmonic mostly came out at 0.4 to 0.9 times their measured conductivities, but CuI at 4 times. The force constants were fitted to the forces in 54 randomly displaced supercells, with Born charges found by perturbation theory with r²SCAN.", "The heat capacity is 1.22 MJ/(m³ K). In displacements as large as classical thermal motion's, the cubic forces are 34% of the harmonic ones. The strongest bonds set that figure, which says little of a loosely held atom. Over all the modes, most of which carry little heat, the phonons' widths are on average 7.4% of their frequencies, and would be 4.2% without four-phonon scattering. Four-phonon collisions make 44% of the scattering of those that carry the heat.", "Half of the heat is carried by phonons below 22 cm⁻¹, and nine tenths below 58, in a spectrum that reaches 173. Half is carried by free paths of over 54 nm, in modes that hold 0.70% of the heat capacity. Half is carried by phonons that are faster than 1.6 km/s, and half by those that live longer than 37 ps. These medians follow whichever modes still carry the heat, so more scattering can raise them.", "By frequency, in steps of 10 cm⁻¹ from zero, the shares of the heat are 10, 24, 35, 11, 4, 6, 2, 1 and 3%, with 4% above 90. By branch, counted from the lowest at each wavevector, the first 6 carry 21, 24, 22, 3, 0 and 1%, and the other 42 together 28%.", "These are the 8 modes with the largest shares of the heat on this mesh of 343 wavevectors, each with its number of equivalent wavevectors, its frequency, speed and lifetime, and their joint share: branch 3 at q = (1/7, 1/7, 1/7), ×8, 23 cm⁻¹, 3.4 km/s, 48 ps, 13.7%; branch 3 at q = (2/7, 0, 0), ×6, 22 cm⁻¹, 3.0 km/s, 41 ps, 6.5%; branch 2 at q = (3/7, 1/7, 1/7), ×24, 18 cm⁻¹, 1.5 km/s, 48 ps, 5.6%; branch 1 at q = (1/7, 1/7, 1/7), ×8, 8 cm⁻¹, 1.3 km/s, 120 ps, 4.8%; branch 2 at q = (1/7, 1/7, 1/7), ×8, 8 cm⁻¹, 1.3 km/s, 120 ps, 4.8%; branch 1 at q = (3/7, 1/7, 1/7), ×24, 18 cm⁻¹, 1.3 km/s, 42 ps, 3.9%; branch 1 at q = (2/7, 0, 0), ×6, 12 cm⁻¹, 1.6 km/s, 88 ps, 3.8%; branch 2 at q = (2/7, 0, 0), ×6, 12 cm⁻¹, 1.6 km/s, 88 ps, 3.8%. The modes nearest Γ also stand for the longer waves that the mesh misses, so their shares, and those of the lowest frequencies, depend on the mesh. The four-phonon rates are sampled at random, so the lifetime and share of a mode that is scattered mostly that way can be far off.", "It would be 88% higher without four-phonon scattering, the same with one isotope of each element, and the same by relaxation times, which treat every collision as resisting the flow. Tunnelling between modes gives 13% of it, or 0.20 W/(m K), which is left out of the shares of the heat above. Tunnelling isn't calculated again for any figure in grains, with one isotope or without four-phonon scattering. Our own correction for the longest sound waves, which phono3py's mesh samples poorly, gives 15% of the conductivity. In grains of 100 nm, whose walls scatter every phonon, it is 1.03 W/(m K), or 68% as much.", "At 600 K its phonons are strongly damped. Heat then also shifts their frequencies, which is left out, and can change the value by a third or more. This cell is nearly made up of copies of a smaller one, whose branches it folds together, so tunnelling's share isn't settled. In our test, on structures that a learned potential relaxed and with its forces, practically pure MgO, Si and AlN in cells of 16 to 64 atoms got 11 to 25% less conductivity than in their own cells, and up to 22% of it counted as tunnelling, against under 1%.", "A separate calculation of its harmonic spectrum, by frozen waves, found no imaginary mode at its own wavevectors.", "The remaining notes are on the crystal's structure and ground state.", "The ground state's band edges weren't searched for again with spin–orbit coupling, so its gap with that may be too wide."]}, "run_times": {"this_property": ["Drawing of randomly displaced supercells: 1 s on 4 vCPUs (Intel Xeon).", "r²SCAN+rVV10 single point, 58 runs: from 14 s (48 atoms, 4 k-points) to 91 s (80 atoms, 9 k-points) on 16 vCPUs (AMD EPYC), summing to 28 min.", "r²SCAN DFPT permittivity and Born charges with their ground state (16 atoms, 4×4×4 k-mesh, 6×6×6 k-mesh for the density and further k-points of its own for the field's response): 2.7 min on 16 vCPUs (AMD EPYC).", "phono3py and FourPhonon, phonon Boltzmann transport with three-phonon scattering and randomly sampled four-phonon processes, after a fit of force constants to given forces (16 atoms, 343 three-phonon q-points): 43 s on 16 vCPUs (Intel Xeon).", "Together these used 8.4 vCPU-hours."]}}